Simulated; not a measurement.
{"material": "amorphous SiO₂/largely crystalline HfO₂ with an oxide layer of 75% Nb and 25% Lu", "family": "dipole layers between amorphous silica and largely crystalline hafnia", "design": {"dopant": "Lu", "codopant": "Nb", "share": 75}, "added_cations_1e14_per_cm2": {"Lu": 1.81, "Nb": 5.44}, "method": "Learned potentials made this structure. NEP89 quenched the two films, and PET-MAD relaxed them, and then, with every mass set to 25 u, melted the middle of the stack at 5000 K, held it at 3200 K for 4.5 ps, cooled it to 1400 K in 9 ps and then to 100 K, and relaxed it. r²SCAN at 500 eV (PAW, Γ point, dipole correction) then relaxed it for up to 12 steps, towards 0.12 eV/Å. Atoms tagged 0 stayed where the potentials put them, and those tagged 2 moved as one body. The undoped stacks' and crystalline oxides' values were calculated beforehand in the DFT code, with the same PAW files. A threshold shift is the vacuum step of a blank, which is the same stack with a layer of HfO₂, less this stack's.", "check_against_measurements": "This method missed its check: for six elements, differences between mean shifts were 0.32 V off, where 0.25 was allowed and predicting no change gives 0.44. That supports a large change's direction, and not its size. The other quantities are unchecked. No measured shift was compared for Lu. No measured shift was compared for Nb.", "limits": "There is no silicon channel, gate metal or fixed charge, and the layer was put at the interface by hand. The potentials have no explicit long-range electrostatics. PET-MAD's energies favour large dipoles more than r²SCAN's do, so it probably exaggerates differences between layers. The slab's free faces can set its gap. The melt's height is fixed by an assumed volume for each oxide, which the added thickness mostly repeats.", "note": "This is one small glass. Its step scatters from glass to glass by 0.6 to 1.2 V, depending on the layer, so only the mean of many is a prediction. A state's shares are as the DFT code divides it among the atoms, and another division would give other shares.", "zero_of_the_shifts": "The blank only adds HfO₂ to HfO₂, which should shift nothing, yet its vacuum step lies 0.26 ± 0.05 V from that of the stack with no layer, for an unknown cause. So the zero of these shifts is unsure by about that much, and those from the blank were mostly more negative than the measured ones. This layer's mean shift is negative from the blank and positive from the stack with no layer, so the calculation doesn't show which way it moves a threshold.", "threshold_shift_of_all_cells_V": {"mean": -0.07, "standard_error": 0.066, "cells": 128, "mean_from_the_stack_with_no_layer": 0.194}, "r2SCAN": {"vacuum_step_hafnia_less_silica_eV": -2.244, "slab_gap_eV": 3.242, "highest_filled_state_shares": {"Si": 0.03, "O": 0.84, "Hf": 0.0, "Nb": 0.0, "Lu": 0.12}, "lowest_empty_state_shares": {"Si": 0.01, "O": 0.3, "Hf": 0.02, "Nb": 0.67, "Lu": 0.0}, "threshold_shift_V": 0.771, "largest_force_left_eV_per_angstrom": 0.116, "dopants": {"Lu": {"effective_coordination_number": 5.71, "oxygen_bond_angstrom": 2.217, "share_of_its_oxygens_on_Si": 0.25, "share_of_its_oxygens_on_Hf": 0.58}, "Nb": {"effective_coordination_number": 4.56, "oxygen_bond_angstrom": 1.909, "share_of_its_oxygens_on_Si": 0.17, "share_of_its_oxygens_on_Hf": 0.5}}, "Si_O_Si_bridges": 44, "oxygens_on_one_Si": 8, "O_O_bonds": 0}, "structure_from_the_learned_potentials": {"cell_angstrom": [10.5, 10.5, 30.0], "elements": "Si Si O O O O O Si O O Si O O O Si O O O Si O O Si Si O O O O Si O O O O Si O Si O Si O Si O O O O O Si O Si Si Si O O Si Si O O O O O O Si O O O O O Si O Si Si O Si O O O O Hf O Hf Hf Hf O O O O O O Hf Hf Hf O O O Hf Hf Hf O O O O O Hf O O O O Hf Hf O O Hf O Hf O O O Hf Hf O O O Hf Hf O O Hf O Hf Hf O Hf O Hf O O O O O O O O O O O O O Nb O O O O Nb Nb O Nb O Nb O O O Lu O O O Nb O O Lu O O O", "tags": "00011101010000001100100100011011000111101101111110000000010110110001011022212212211211211212211211212222111122221212121212111122212211111111222211111111111111111111111111", "positions_angstrom": [[7.484, 8.54, 6.371], [7.099, 0.85, 6.359], [1.597, 6.34, 6.028], [5.721, 0.503, 12.092], [5.532, 4.182, 12.367], [8.35, 10.485, 11.618], [4.735, 9.194, 9.037], [1.422, 7.975, 11.238], [6.748, 2.186, 5.493], [0.357, 0.649, 11.116], [2.865, 2.581, 6.496], [6.34, 3.605, 7.603], [8.898, 7.745, 6.417], [1.711, 3.65, 6.059], [1.023, 4.974, 6.67], [5.766, 0.5, 7.259], [3.41, 10.16, 12.743], [7.997, 4.722, 11.991], [5.43, 6.338, 6.134], [4.28, 2.982, 5.855], [7.125, 2.431, 11.039], [6.027, 9.98, 8.509], [9.657, 0.68, 8.189], [9.866, 5.013, 10.107], [5.428, 6.012, 7.749], [2.886, 7.628, 7.985], [1.308, 4.886, 8.272], [3.994, 3.781, 12.047], [1.419, 6.53, 10.504], [9.919, 5.189, 6.478], [6.689, 0.294, 9.696], [9.924, 2.984, 11.602], [6.574, 5.019, 8.386], [10.076, 2.051, 8.984], [5.82, 3.424, 6.062], [1.672, 2.765, 10.307], [7.015, 0.824, 11.176], [4.593, 0.985, 15.369], [8.567, 5.994, 15.593], [6.456, 7.503, 5.704], [3.765, 2.272, 12.745], [10.308, 5.404, 12.742], [7.07, 8.876, 7.919], [1.968, 7.776, 12.772], [6.753, 3.984, 11.326], [6.458, 4.781, 9.947], [9.554, 4.57, 11.647], [4.146, 0.868, 11.97], [9.724, 10.018, 10.869], [3.097, 2.569, 8.095], [2.08, 8.963, 5.899], [1.762, 10.338, 6.729], [2.645, 7.499, 6.38], [8.332, 1.097, 7.379], [2.472, 10.2, 8.173], [7.482, 9.965, 5.559], [10.321, 6.966, 8.429], [2.487, 8.826, 10.371], [4.007, 6.961, 5.691], [0.53, 5.83, 9.359], [3.696, 1.076, 10.399], [2.395, 1.121, 5.975], [9.448, 9.987, 9.265], [4.02, 3.614, 10.412], [0.201, 0.15, 7.059], [9.241, 6.435, 7.307], [7.943, 5.784, 7.999], [0.22, 2.142, 10.496], [3.154, 8.936, 8.907], [10.423, 8.624, 11.32], [3.127, 2.467, 9.703], [5.884, 4.93, 5.406], [5.593, 4.226, 22.577], [5.595, 7.726, 22.57], [8.12, 0.733, 22.771], [0.025, 7.756, 20.465], [8.118, 7.731, 22.768], [4.336, 0.726, 24.154], [5.416, 0.748, 20.564], [9.586, 4.229, 24.166], [2.866, 7.723, 22.761], [1.345, 4.3, 18.948], [9.373, 4.385, 18.466], [0.346, 0.739, 22.573], [9.185, 7.84, 18.909], [1.489, 5.961, 20.904], [4.338, 4.224, 24.16], [3.349, 2.568, 15.8], [2.709, 9.329, 19.186], [5.626, 2.478, 24.534], [6.792, 9.551, 16.679], [0.342, 4.226, 22.583], [9.586, 7.729, 24.155], [7.961, 6.045, 19.056], [10.473, 4.211, 20.453], [3.187, 2.472, 24.589], [1.463, 9.44, 20.902], [9.461, 2.504, 20.506], [0.378, 9.481, 24.517], [4.147, 9.977, 17.781], [1.755, 9.477, 23.05], [0.344, 7.725, 22.573], [2.87, 0.729, 22.764], [3.188, 9.474, 24.575], [6.729, 4.336, 18.944], [0.112, 0.735, 20.392], [5.398, 4.21, 20.419], [2.066, 4.308, 15.347], [8.437, 5.984, 24.588], [9.59, 0.73, 24.158], [5.597, 0.736, 22.575], [1.75, 2.476, 23.063], [1.457, 7.686, 19.027], [5.626, 9.477, 24.522], [2.402, 5.895, 17.379], [7.002, 5.979, 23.06], [2.635, 2.59, 19.068], [8.118, 4.23, 22.78], [1.761, 0.664, 19.048], [3.188, 5.979, 24.586], [5.37, 7.713, 20.47], [7.005, 9.481, 23.058], [1.476, 2.532, 20.85], [9.211, 0.583, 18.836], [8.036, 9.471, 19.298], [6.696, 2.472, 20.884], [4.335, 7.724, 24.15], [1.75, 5.974, 23.062], [8.439, 9.48, 24.586], [0.525, 4.233, 16.93], [0.377, 5.981, 24.534], [7.002, 2.48, 23.065], [4.202, 2.318, 20.373], [9.411, 5.951, 20.588], [6.745, 9.487, 20.943], [4.198, 9.582, 20.527], [6.699, 6.003, 20.872], [6.683, 7.783, 18.988], [9.44, 9.511, 20.791], [7.814, 6.442, 16.986], [8.438, 2.479, 24.594], [5.626, 5.978, 24.526], [0.378, 2.476, 24.537], [2.867, 4.225, 22.777], [4.166, 5.963, 20.818], [8.053, 2.799, 15.39], [2.455, 9.391, 15.308], [7.895, 1.849, 13.968], [5.256, 8.491, 14.567], [9.815, 2.887, 16.087], [2.771, 6.018, 19.425], [3.33, 8.728, 14.001], [2.911, 4.754, 12.612], [6.513, 7.924, 15.844], [6.504, 0.6, 18.884], [5.388, 0.603, 17.015], [3.84, 4.408, 18.984], [7.966, 7.31, 14.757], [1.835, 2.598, 17.128], [1.514, 5.696, 13.733], [7.002, 2.026, 16.803], [3.888, 7.549, 19.008], [5.196, 6.761, 16.616], [3.747, 5.684, 16.119], [3.255, 6.751, 14.697], [4.228, 2.084, 17.624], [7.95, 2.467, 18.914], [7.815, 4.669, 15.031], [10.166, 5.745, 15.752], [4.617, 4.058, 15.766]]}, "structure_after_r2SCAN": {"cell_angstrom": [10.5, 10.5, 30.0], "elements": "Si Si O O O O O Si O O Si O O O Si O O O Si O O Si Si O O O O Si O O O O Si O Si O Si O Si O O O O O Si O Si Si Si O O Si Si O O O O O O Si O O O O O Si O Si Si O Si O O O O Hf O Hf Hf Hf O O O O O O Hf Hf Hf O O O Hf Hf Hf O O O O O Hf O O O O Hf Hf O O Hf O Hf O O O Hf Hf O O O Hf Hf O O Hf O Hf Hf O Hf O Hf O O O O O O O O O O O O O Nb O O O O Nb Nb O Nb O Nb O O O Lu O O O Nb O O Lu O O O", "tags": "00011101010000001100100100011011000111101101111110000000010110110001011022212212211211211212211211212222111122221212121212111122212211111111222211111111111111111111111111", "positions_angstrom": [[7.484, 8.54, 6.371], [7.099, 0.85, 6.359], [1.597, 6.34, 6.028], [5.801, 0.614, 12.118], [5.614, 4.15, 12.345], [8.39, 10.495, 11.61], [4.735, 9.194, 9.037], [1.454, 7.988, 11.243], [6.748, 2.186, 5.493], [0.402, 0.635, 11.086], [2.865, 2.581, 6.496], [6.34, 3.605, 7.603], [8.898, 7.745, 6.417], [1.711, 3.65, 6.059], [1.023, 4.974, 6.67], [5.766, 0.5, 7.259], [3.515, 10.197, 12.707], [8.07, 4.724, 12.004], [5.43, 6.338, 6.134], [4.28, 2.982, 5.855], [7.232, 2.45, 10.973], [6.027, 9.98, 8.509], [9.657, 0.68, 8.189], [9.914, 5.02, 10.139], [5.428, 6.012, 7.749], [2.886, 7.628, 7.985], [1.308, 4.886, 8.272], [4.062, 3.823, 12.015], [1.448, 6.548, 10.5], [9.919, 5.189, 6.478], [6.695, 0.28, 9.704], [9.973, 2.96, 11.603], [6.574, 5.019, 8.386], [10.076, 2.051, 8.984], [5.82, 3.424, 6.062], [1.708, 2.761, 10.31], [7.074, 0.852, 11.15], [4.855, 1.077, 15.336], [8.83, 6.096, 15.573], [6.456, 7.503, 5.704], [3.8, 2.326, 12.731], [10.418, 5.328, 12.785], [7.07, 8.876, 7.919], [2.03, 7.818, 12.773], [6.84, 3.989, 11.306], [6.5, 4.8, 9.952], [9.629, 4.546, 11.671], [4.223, 0.932, 11.955], [9.758, 10.012, 10.859], [3.097, 2.569, 8.095], [2.08, 8.963, 5.899], [1.762, 10.338, 6.729], [2.645, 7.499, 6.38], [8.332, 1.097, 7.379], [2.472, 10.2, 8.173], [7.482, 9.965, 5.559], [10.321, 6.966, 8.429], [2.506, 8.848, 10.378], [4.007, 6.961, 5.691], [0.549, 5.843, 9.359], [3.774, 1.119, 10.388], [2.395, 1.121, 5.975], [9.46, 9.982, 9.262], [4.046, 3.658, 10.384], [0.201, 0.15, 7.059], [9.241, 6.435, 7.307], [7.943, 5.784, 7.999], [0.258, 2.132, 10.48], [3.154, 8.936, 8.907], [10.449, 8.62, 11.327], [3.164, 2.492, 9.695], [5.884, 4.93, 5.406], [5.866, 4.326, 22.556], [5.868, 7.826, 22.549], [8.394, 0.832, 22.75], [0.308, 7.853, 20.44], [8.391, 7.831, 22.747], [4.609, 0.826, 24.133], [5.708, 0.841, 20.538], [9.859, 4.328, 24.145], [3.139, 7.823, 22.74], [1.622, 4.403, 18.925], [9.636, 4.483, 18.464], [0.619, 0.839, 22.551], [9.476, 7.939, 18.888], [1.778, 6.053, 20.887], [4.611, 4.324, 24.138], [3.604, 2.644, 15.775], [2.996, 9.426, 19.164], [5.899, 2.578, 24.513], [7.013, 9.63, 16.585], [0.615, 4.326, 22.562], [9.86, 7.829, 24.134], [8.244, 6.141, 19.027], [10.754, 4.308, 20.43], [3.46, 2.572, 24.567], [1.744, 9.536, 20.882], [9.75, 2.598, 20.478], [0.651, 9.581, 24.496], [4.417, 10.073, 17.757], [2.028, 9.577, 23.028], [0.617, 7.825, 22.551], [3.143, 0.829, 22.742], [3.461, 9.574, 24.554], [6.995, 4.437, 18.926], [0.397, 0.831, 20.365], [5.672, 4.302, 20.392], [2.314, 4.4, 15.345], [8.71, 6.084, 24.566], [9.863, 0.83, 24.136], [5.87, 0.836, 22.554], [2.024, 2.576, 23.041], [1.743, 7.782, 19.009], [5.899, 9.577, 24.5], [2.707, 6.0, 17.363], [7.276, 6.079, 23.038], [2.914, 2.686, 19.039], [8.391, 4.329, 22.759], [2.038, 0.76, 19.031], [3.461, 6.079, 24.564], [5.656, 7.815, 20.444], [7.278, 9.581, 23.037], [1.763, 2.638, 20.831], [9.498, 0.676, 18.815], [8.325, 9.563, 19.28], [6.985, 2.56, 20.859], [4.608, 7.824, 24.128], [2.023, 6.073, 23.041], [8.712, 9.58, 24.565], [0.796, 4.321, 16.915], [0.65, 6.081, 24.512], [7.275, 2.58, 23.043], [4.491, 2.399, 20.33], [9.694, 6.053, 20.571], [7.033, 9.588, 20.925], [4.481, 9.687, 20.499], [6.983, 6.104, 20.85], [6.966, 7.888, 18.971], [9.723, 9.609, 20.772], [8.086, 6.545, 16.962], [8.712, 2.579, 24.572], [5.899, 6.078, 24.505], [0.651, 2.576, 24.515], [3.14, 4.325, 22.756], [4.452, 6.057, 20.798], [8.329, 2.888, 15.381], [2.676, 9.419, 15.282], [8.194, 1.939, 13.963], [5.45, 8.569, 14.471], [10.085, 2.986, 16.095], [3.056, 6.115, 19.404], [3.489, 8.758, 13.939], [3.025, 4.842, 12.582], [6.737, 8.024, 15.708], [6.778, 0.672, 18.847], [5.666, 0.683, 16.968], [4.115, 4.492, 18.979], [8.242, 7.397, 14.706], [2.097, 2.692, 17.117], [1.632, 5.766, 13.741], [7.271, 2.111, 16.788], [4.178, 7.645, 18.991], [5.454, 6.846, 16.515], [3.994, 5.762, 16.049], [3.477, 6.802, 14.615], [4.496, 2.173, 17.585], [8.223, 2.562, 18.89], [8.092, 4.756, 15.026], [10.439, 5.855, 15.732], [4.869, 4.132, 15.723]]}, "run_times": ["melt and quench of 2 cells with the learned potential PET-MAD, 64 runs (170 atoms): 2,197 to 5,024 s each on 4 vCPUs (AMD EPYC, Intel Xeon).", "r²SCAN relaxation, 128 runs (170 atoms): 110 to 1,292 s each on 16 vCPUs (AMD EPYC, Intel Xeon).", "HSE06 single point, 4 runs (170 atoms): 473 to 808 s each on 16 vCPUs (AMD EPYC, Intel Xeon)."]}